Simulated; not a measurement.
{"formula": "YTe2", "space_group": "Immm", "property": "relaxed structure and formation energy", "method": {"name": "r²SCAN+rVV10", "program": "our DFT code"}, "notes": ["A learned potential took the relaxation's first steps, and DFT finished it. No distortion of lower symmetry was looked for, except any that an order of spins or orbitals brings, so the crystal may be unstable against one.", "The values with spin–orbit coupling rest on a further run, with no atom moved. All the others leave it out.", "The hull is built from a list of measured and predicted phases of these elements, in the same method. Most of those were relaxed by a learned potential and then loosely by DFT, which in a few left the potential's cell as it was.", "In our tests the cohesive energies of 22 transition metals missed by 0.4 eV per atom on average, and a compound carries its elements' errors in proportion.", "The states at the Fermi level are averaged over about 0.1 eV.", "A label such as Te1 counts that element's sites, in the structure's order.", "The formation energy is relative to hcp Y (ferromagnetic in r²SCAN+rVV10, unlike the real metal; the moments lower that metal by about 40 meV per Y atom) and trigonal Te."], "structure": {"cell": {"a": 4.217, "b": 5.999, "c": 14.413}, "sites": [["Y", "4i", 0, 0, 0.3614], ["Te", "4g", 0, 0.2506, 0], ["Te", "4j", 0.5, 0, 0.2097]], "relaxed_in": "r²SCAN+rVV10", "before_relaxation": {"source": "a calculated one from the Alexandria database", "space_group": "Immm", "cell": {"a": 4.186, "b": 6.087, "c": 14.495}, "sites": [["Y", "4i", 0, 0, 0.3634], ["Te", "4g", 0, 0.2505, 0], ["Te", "4j", 0.5, 0, 0.2092]]}}, "values": {"formation_energy_eV_per_atom": -1.396, "energy_above_hull_meV_per_atom": 21, "cohesive_energy_eV_per_atom": 4.51, "band_gap_eV": 0.0, "states_at_fermi_level_per_eV_per_atom": 0.31, "unenhanced_sommerfeld_coefficient_mJ_per_K2_per_mol_of_atoms": 0.73, "density_g_per_cm3": 6.27, "volume_Å3_per_atom": 30.39, "magnetic_order": "none", "formation_energy_with_spin_orbit_eV_per_atom": -1.394, "band_gap_with_spin_orbit_eV": 0.0, "states_at_fermi_level_with_spin_orbit_per_eV_per_atom": 0.29, "dimensions_of_bonding": 3, "is_polar": false, "nearest_neighbours_Å": {"Te–Te": 2.99, "Y–Te": 3.04}, "neighbours": {"Y": "8 Te (2 at 3.04, 2 at 3.17 and 4 at 3.27 Å)", "Te1": "2 Te at 2.99 and 3.01 Å and 4 Y at 3.27 Å", "Te2": "4 Y (2 at 3.04 and 2 at 3.17 Å)"}, "shortest_distances_of_other_pairs_Å": {"Y–Y": 4.0}, "lowest_mixture_of_other_formulas": [{"formula": "Y2Te3", "space_group": "Fddd", "share_of_atoms": 0.556, "formation_energy_eV_per_atom": -1.685, "structure_is_from": "the Materials Project"}, {"formula": "YTe3", "space_group": "Cmcm", "share_of_atoms": 0.444, "formation_energy_eV_per_atom": -1.081, "structure_is_from": "the Materials Project"}], "energy_above_that_mixture_meV_per_atom": 21}, "notes_on_the_results": {"notes": ["Through its 8 Te, Y shares faces with 3 Y, edges with 6 Y, and corners with 2 Y.", "Only estimates put some other structures of this formula higher, so one may still be lower. They rest on stored DFT results in our DFT code's r²SCAN and VASP's r²SCAN+rVV10, shifted by a fit to the scale of our DFT code's r²SCAN+rVV10. Only the shift depends on structures that a learned potential relaxed. The nearest are in space groups Pma2, P4bm and P4/nmm, and are estimated to lie about 25, 25 and 25 meV per atom higher.", "The relaxed crystal is itself among the listed phases, one from Alexandria.", "No lower state came from starting with parallel spins."], "on_the_method": {"known_error": "On compounds with a large volume per atom in our tests, it missed measured formation enthalpies by 0.06 eV per atom and volumes by 1.7% on average. Its competing phases and elements may have used any of our builds. Put on one zero, their energies agreed within 0.13 meV per atom in nine of ten, but about one magnetic run in fifty ended in another state."}}, "run_times": {"relaxation_and_ground_state": ["The learned potential PET-MAD, first guess at the structure, which DFT may not use (6 atoms): 9 s on 4 vCPUs (AMD EPYC).", "Our DFT code, r²SCAN+rVV10 single point, 5 runs (6 atoms): from 9 s (200 k-points, light settings) to 16 s (480 k-points) on 4 vCPUs (AMD EPYC), summing to 60 s.", "Our DFT code, r²SCAN+rVV10 relaxation (6 atoms, 240 k-points, 6 steps): 9 s on 16 vCPUs (AMD EPYC).", "Our DFT code, r²SCAN+rVV10 single point with band energies (6 atoms, 240 k-points, bands at 233 k-points): 8 s on 16 vCPUs (AMD EPYC).", "Our DFT code, r²SCAN+rVV10 single point with density of states (6 atoms, 135 k-points, 1,080-point k-mesh for the density of states): 8 s on 16 vCPUs (AMD EPYC).", "Our DFT code, r²SCAN+rVV10+SOC single point with density of states (6 atoms, 135 k-points, 1,080-point k-mesh for the density of states): 20 s on 16 vCPUs (AMD EPYC).", "Together these used 17 vCPU-minutes."]}}